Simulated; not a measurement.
{"formula": "Zr3PdAu2Al3", "space_group": "P-62m", "property": "electric field gradients and quadrupole couplings", "method": {"name": "r²SCAN", "program": "our DFT code", "known_error": "These runs use's own PAW data, which differ from the ground state's."}, "notes": ["The gradients are for atoms at rest. Vzz is the tensor's principal value of largest size. A coupling is the size of eQVzz/h, for the isotope's tabulated quadrupole moment Q (Stone, IAEA, INDC(NDS)-0833, 2021).", "Spin–orbit coupling is left out, which can move the gradients at and beside Au. In our tests it moved some heavy elements' by next to nothing, and Bi's in Bi₂Se₃ by over half."], "caution": "Some of these results are doubtful; see the notes after them.", "structure": {"cell": {"a": 6.773, "c": 4.128}, "sites": [["Zr", "3f", 0.4145, 0, 0], ["Pd", "1a", 0, 0, 0], ["Au", "2d", "1/3", "2/3", 0.5], ["Al", "3g", 0.7572, 0, 0.5]], "relaxed_in": "r²SCAN", "starting_structure": "a calculated one from the Alexandria database"}, "values": {"sites": {"Zr": {"Vzz_1e21_V_per_m2": -6.93, "asymmetry": 0.85, "isotope": "91Zr", "quadrupole_coupling_size_MHz": 29.5, "highest_NQR_line_MHz": 7.99}, "Pd": {"Vzz_1e21_V_per_m2": -4.13, "asymmetry": 0.0, "isotope": "105Pd", "quadrupole_coupling_size_MHz": 65.9, "highest_NQR_line_MHz": 19.8}, "Au": {"Vzz_1e21_V_per_m2": -16.6, "asymmetry": 0.0, "Vzz_axis": "along c", "isotope": "197Au", "quadrupole_coupling_size_MHz": 219, "highest_NQR_line_MHz": 110}, "Al": {"Vzz_1e21_V_per_m2": 0.82, "asymmetry": 0.32, "isotope": "27Al", "quadrupole_coupling_size_MHz": 2.9, "highest_NQR_line_MHz": 0.855}}}, "ground_state": {"method": "r²SCAN", "program": "our DFT code", "energy_above_hull_meV_per_atom": 0, "magnetic_order": "none"}, "notes_on_the_results": {"notes": ["By Löwdin's projections in our DFT code, Au's d orbitals hold 9.45 electrons, and dxy + dx²−y² − (dxz + dyz)/2 − dz² is +0.01, with z along the axis of Vzz. These counts move charge from anions to cations, so they compare only between sites with like neighbours, and to about 0.03 electron. A positive imbalance makes Vzz more positive, but uneven p orbitals, which aren't counted, often outweigh it.", "The gradient at Pd is what is left of large parts that cancel. In our repeats of gradients over 0.3 × 10²¹ V/m² that passed our other checks, our DFT code's and VASP's sizes differed by over a quarter at 3 of 36 sites of Pd.", "The gradient at Au is less sure than the known error says. Those of linear gold(I) were 11 to 38% too small, and those of square-planar gold(III) up to 1.9 mm/s off, most of all where the measured one is near zero.", "At Zr, Pd and Al, a coarser mesh of k-points may change the gradient by up to a quarter, or by 0.04 × 10²¹ V/m² where it is small.", "Where the asymmetry is near 1, Vzz's sign and axis say little."]}, "run_times": {"this_property": ["Our DFT code, r²SCAN single point with electric field gradients (9 atoms, 2,880 k-points): 85 s on 4 vCPUs (Intel Xeon).", "Our DFT code, r²SCAN single point with electric field gradients on a coarser k-mesh as a check (9 atoms, 1,600 k-points): 86 s on 4 vCPUs (Intel Xeon).", "Our DFT code, r²SCAN single point (9 atoms, 768 k-points): 26 s on 4 vCPUs (AMD EPYC).", "Together these used 13 vCPU-minutes."]}}